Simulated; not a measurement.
{"guest": "Ti", "face": "Ni(100)", "about": "Ti in place of Ni, from the face inwards. That bears on whether it gathers at the face of a growing film of Ni, or is buried in it.", "method": "Plane-wave PAW DFT in VASP 6.6.1, with its usual datasets at 450 eV. rev-vdW-DF2 made the structures, from the proposals of the learned potential PET-MAD. RPBE, BEEF-vdW and r²SCAN+rVV10 are single points on those, with all lengths scaled to each one's own lattice. The face is an ideal one, in a small cell with no other defect, and energies are electronic unless they say otherwise. The slab is Ni63, 10.4 Å thick with its lowest 18 atoms held, in a cell of 0.55 nm² by 24 Å. Its k-mesh is 3×3 for structures and 5×5 for energies, which are extrapolated from a Gaussian smearing of 0.2 eV, and have a dipole correction. The slab is a ferromagnet in every run, and rev-vdW-DF2's nonlocal term has its form for spin. Against rev-vdW-DF2's, lengths are +1.8% in RPBE, +1.2% in BEEF-vdW, -0.6% in r²SCAN+rVV10. The guest is counted from solid Ti, and the atom that it replaces from ferromagnetic solid Ni.", "search": "One Ni atom was replaced in each of 4 of its planes. At each site, PET-MAD relaxed 32 starts up to 1.5 Å off the site, and DFT the lowest one or two that stayed within 2.4 Å of it and left the other atoms on theirs. Any structure in which whole planes of the film had slid was set aside, even if lower, since these values are for the unfaulted film. The guest may be lower between the atoms, on top of the face, or where a neighbour has filled the site, none of which is sought here, and nor is any barrier.", "known_errors": ["Our check against measurements, mostly quoted ones, had only lone atoms in pure metals, with no halogen and only two on a lattice site. It added the interstitials' zero-point energies. For the deepest H's energy against the enthalpy of solution in the bulk, in 14 cases (H), rev-vdW-DF2 was off by a mean 0.11 eV (24% of their mean size), and by 21% in the changes between them, which met our mark. The first figure is 42% in RPBE, 52% in BEEF-vdW and 23% in r²SCAN+rVV10. For the face's state against the deepest, beside the enthalpy of segregation, in 15 cases (C, S, Si and H), rev-vdW-DF2 was off by a mean 0.29 eV (23% of their mean size), and by 56% in the changes between them, which missed our mark. The first figure is 25% in RPBE, 25% in BEEF-vdW and 30% in r²SCAN+rVV10. Those on a lattice site were off by 0.70 eV (50%) and 0.75 eV (79%), against measurements that we had marked beforehand as weak.", "In random samples, the differences between a case's states and tops moved by a mean 0.01 eV (1% of their mean size) and at most 0.10 eV, in 174 cases, with two more k-points each way in rev-vdW-DF2. Lone atoms' formation energies then moved by a mean 0.01 eV (1% of their mean size) and at most 0.14 eV, in 171 cases. The Bader charges' grid wasn't tested.", "Our DFT code, a second code with its own datasets, differed on the energies between states and tops by a mean 0.02 eV (1% of their mean size) and at most 0.14 eV, in 122 cases, and in r²SCAN+rVV10 by a mean 0.02 eV (1% of their mean size) and at most 0.15 eV, in 122 cases. It didn't repeat the formation energies.", "On lattice sites, a larger slab moved those differences in rev-vdW-DF2 by a mean 0.11 eV (13% of their mean size) and at most 0.53 eV, in 18 cases, and the formation energies by a mean 0.09 eV (5% of their mean size) and at most 0.59 eV, in 20 cases.", "Between the atoms, a larger slab moved those differences in rev-vdW-DF2 by a mean 0.08 eV (4% of their mean size) and at most 0.37 eV, in 9 cases, and the formation energies by a mean 0.05 eV (4% of their mean size) and at most 0.20 eV, in 9 cases.", "With three times the starts, on the same potential, 1 of 119 states and 1 of 15 tops were new or over 0.05 eV lower."], "sites": [{"site_under_the_outermost_atoms_Å": 0.0, "the_guest_lies": "in the site", "formation_energy_eV": {"rev-vdW-DF2": -1.56, "RPBE": -1.31, "BEEF-vdW": -1.33, "r²SCAN+rVV10": -1.38, "range": "0.25 eV, 18% of their mean size", "signs": "agree"}, "energy_over_that_at_5.2_Å_eV": {"rev-vdW-DF2": 0.02, "RPBE": 0.11, "BEEF-vdW": 0.13, "r²SCAN+rVV10": -0.12, "range": "0.25 eV, of values near zero", "signs": "differ"}, "in_rev-vdW-DF2": {"move_off_the_site_Å": 0.16, "height_over_the_clean_face's_outermost_atoms_Å": 0.16, "nearest_neighbours_Å": {"Ni": [2.47, 2.47, 2.47, 2.47, 2.53, 2.53, 2.53, 2.53]}, "bader_charge_e": 1.2, "largest_move_of_a_film_atom_Å": 0.02, "change_of_the_cell's_moment_μB": -3.7, "it_and_its_neighbours_Å": "Ti 0.00 0.00 0.16; Ni 0.00 -2.47 0.01; Ni -2.47 0.00 0.01; Ni 0.00 2.47 0.01; Ni 2.47 0.00 0.01; Ni -1.23 -1.23 -1.68; Ni 1.23 -1.23 -1.68; Ni -1.23 1.23 -1.68; Ni 1.23 1.23 -1.68"}}, {"site_under_the_outermost_atoms_Å": 1.7, "the_guest_lies": "in the site", "formation_energy_eV": {"rev-vdW-DF2": -1.73, "RPBE": -1.57, "BEEF-vdW": -1.62, "r²SCAN+rVV10": -1.38, "range": "0.35 eV, 22% of their mean size", "signs": "agree"}, "energy_over_that_at_5.2_Å_eV": {"rev-vdW-DF2": -0.15, "RPBE": -0.15, "BEEF-vdW": -0.16, "r²SCAN+rVV10": -0.13, "range": "0.03 eV, 20% of their mean size", "signs": "agree"}, "in_rev-vdW-DF2": {"move_off_the_site_Å": 0.09, "height_over_the_clean_face's_outermost_atoms_Å": -1.6, "nearest_neighbours_Å": {"Ni": [2.45, 2.45, 2.45, 2.45, 2.48, 2.48, 2.48, 2.48, 2.54, 2.54, 2.54, 2.54]}, "bader_charge_e": 1.27, "largest_move_of_a_film_atom_Å": 0.09, "change_of_the_cell's_moment_μB": -3.7, "it_and_its_neighbours_Å": "Ti 0.00 0.00 -1.60; Ni -1.25 -1.25 0.09; Ni 1.25 -1.25 0.09; Ni 1.25 1.25 0.09; Ni -1.25 1.25 0.09; Ni 0.00 -2.47 -1.66; Ni -2.48 0.00 -1.66; Ni 2.48 0.00 -1.66; Ni 0.00 2.48 -1.66; Ni 1.24 -1.24 -3.44; Ni -1.24 -1.24 -3.44; Ni -1.24 1.24 -3.44; Ni 1.24 1.24 -3.44"}}, {"site_under_the_outermost_atoms_Å": 3.4, "the_guest_lies": "in the site", "formation_energy_eV": {"rev-vdW-DF2": -1.56, "RPBE": -1.4, "BEEF-vdW": -1.44, "r²SCAN+rVV10": -1.18, "range": "0.38 eV, 27% of their mean size", "signs": "agree"}, "energy_over_that_at_5.2_Å_eV": {"rev-vdW-DF2": 0.02, "RPBE": 0.02, "BEEF-vdW": 0.02, "r²SCAN+rVV10": 0.08, "range": "0.06 eV, of values near zero", "signs": "too near zero to tell"}, "in_rev-vdW-DF2": {"move_off_the_site_Å": 0.01, "height_over_the_clean_face's_outermost_atoms_Å": -3.43, "nearest_neighbours_Å": {"Ni": [2.47, 2.47, 2.47, 2.47, 2.5, 2.5, 2.5, 2.5, 2.52, 2.52, 2.52, 2.52]}, "bader_charge_e": 1.27, "largest_move_of_a_film_atom_Å": 0.07, "change_of_the_cell's_moment_μB": -3.7, "it_and_its_neighbours_Å": "Ti 0.00 0.00 -3.43; Ni 0.00 -2.47 -3.43; Ni -2.47 0.00 -3.43; Ni 2.47 0.00 -3.43; Ni 0.00 2.47 -3.43; Ni -1.25 -1.25 -5.20; Ni 1.25 -1.25 -5.20; Ni -1.25 1.25 -5.20; Ni 1.25 1.25 -5.20; Ni -1.25 -1.25 -1.64; Ni 1.25 -1.25 -1.64; Ni -1.25 1.25 -1.64; Ni 1.25 1.25 -1.64"}}, {"site_under_the_outermost_atoms_Å": 5.2, "the_guest_lies": "in the site", "formation_energy_eV": {"rev-vdW-DF2": -1.58, "RPBE": -1.42, "BEEF-vdW": -1.46, "r²SCAN+rVV10": -1.26, "range": "0.32 eV, 22% of their mean size", "signs": "agree"}, "in_rev-vdW-DF2": {"move_off_the_site_Å": 0.03, "height_over_the_clean_face's_outermost_atoms_Å": -5.16, "nearest_neighbours_Å": {"Ni": [2.47, 2.47, 2.47, 2.47, 2.5, 2.5, 2.5, 2.5, 2.51, 2.51, 2.51, 2.51]}, "bader_charge_e": 1.27, "largest_move_of_a_film_atom_Å": 0.07, "change_of_the_cell's_moment_μB": -3.7, "it_and_its_neighbours_Å": "Ti 0.00 0.00 -5.16; Ni 0.00 -2.47 -5.17; Ni -2.47 0.00 -5.17; Ni 2.47 0.00 -5.17; Ni 0.00 2.47 -5.17; Ni -1.25 -1.25 -3.39; Ni -1.25 1.25 -3.39; Ni 1.25 -1.25 -3.39; Ni 1.25 1.25 -3.39; Ni -1.24 -1.24 -6.95; Ni 1.24 -1.24 -6.95; Ni -1.24 1.24 -6.95; Ni 1.24 1.24 -6.95"}}], "run_times": ["rev-vdW-DF2 single points on a crystal at several volumes in VASP, 2 runs (1 to 2 atoms): 356 to 539 s each on 16 vCPUs (AMD EPYC).", "RPBE single points on a crystal at several volumes in VASP, 2 runs (1 to 2 atoms): 41 to 63 s each on 16 vCPUs (AMD EPYC).", "BEEF-vdW single points on a crystal at several volumes in VASP, 2 runs (1 to 2 atoms): 380 to 542 s each on 16 vCPUs (AMD EPYC).", "r²SCAN+rVV10 single points on a crystal at several volumes in VASP, 2 runs (1 to 2 atoms): 106 to 160 s each on 16 vCPUs (AMD EPYC).", "a search with the learned potential PET-MAD, 5 runs (63 atoms): 32 to 79 s each on 16 vCPUs (AMD EPYC, Intel Xeon).", "rev-vdW-DF2 relaxation of a slab in VASP, with the learned potential PET-MAD choosing the steps, 6 runs (63 atoms): 2,399 to 4,109 s each on 16 vCPUs (AMD EPYC, Intel Xeon).", "rev-vdW-DF2 single point on a slab in VASP, with Bader's charges by critic2, 5 runs (63 atoms): 3,148 to 4,387 s each on 16 vCPUs (AMD EPYC, Intel Xeon).", "RPBE, BEEF-vdW and r²SCAN+rVV10 single points on a slab in VASP, 5 runs (63 atoms): 10,454 to 19,927 s each on 16 vCPUs (AMD EPYC, Intel Xeon)."]}